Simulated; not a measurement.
{"formula": "TlF", "space_group": "Pbcm", "property": "electric field gradients and quadrupole couplings", "method": {"name": "r²SCAN+rVV10", "program": "dft", "known_error": "In our tests on 74 crystals, 83 quadrupole couplings of various elements lay typically 10% from the measured ones, and within 25% four times in five, though small ones can be far off."}, "notes": ["The gradients are for atoms at rest. Vzz is the tensor's principal value of largest size.", "Spin–orbit coupling is left out, which can move the gradients at and beside Tl. In our tests it moved some heavy elements' by next to nothing, and Bi's in Bi₂Se₃ by over half.", "We haven't compared a gradient at Tl with measurement, so the known error doesn't cover it.", "The remaining notes are on the crystal's structure and ground state.", "Without spin–orbit coupling, the gap in r²SCAN+rVV10 of a halide of Tl or Pb is typically about 10% too narrow.", "With spin–orbit coupling a gap in r²SCAN+rVV10 is usually too narrow, so it needn't be nearer the real one than the gap without."], "values": {"sites": {"Tl": {"Vzz_1e21_V_per_m2": -15.0, "asymmetry": 0.09}, "F": {"Vzz_1e21_V_per_m2": 1.65, "asymmetry": 0.35, "Vzz_axis": "at 26° to its shortest bond (to Tl)"}}}, "structure": {"cell": {"a": 6.051, "b": 5.384, "c": 5.022}, "sites": [["Tl", "4d", 0.2384, 0.0132, 0.25], ["F", "4d", 0.3637, 0.5689, 0.25]], "relaxed_in": "r²SCAN+rVV10", "starting_structure": "a measured one from the Crystallography Open Database"}, "ground_state": {"method": "r²SCAN+rVV10", "program": "dft", "energy_above_hull_meV_per_atom": 0, "magnetic_order": "none"}, "notes_on_the_results": {"notes": ["By Löwdin's projections, F's p orbital along the axis of Vzz holds 1.85 electrons, and the two across it 1.88 each on average. These counts move charge from anions to cations, so they compare only between sites with like neighbours, and to about 0.03 electron. In our tests an imbalance of under 0.2 electron followed the gradient poorly.", "The remaining notes are on the crystal's structure and ground state.", "Its volume ends 6% smaller than in the measured structure from which it began. The calculation leaves out thermal and zero-point expansion."]}, "run_times": {"this_property": ["r²SCAN+rVV10 single point with electric field gradients (8 atoms, 240 k-points): 8 s on 4 vCPUs (AMD EPYC).", "r²SCAN+rVV10 single point (8 atoms, 240 k-points): 11 s on 4 vCPUs (AMD EPYC).", "Together these used 76 vCPU-seconds."]}}